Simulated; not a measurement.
{"formula": "Nd2Mn3Cu9P7", "space_group": "P-6", "property": "magnetic moments under pressure", "method": {"name": "r²SCAN, from cells of slightly less and more volume with the shape and atoms relaxed, at 0 K", "program": "our DFT code", "known_error": "In our tests of r²SCAN on three strongly magnetic metals, the net moment's fall with pressure was within 12% of the measured one in two of them, but three times too small in YFe₂, and in 29 crystals whose d ln m/d ln V was 1 or more, another meta-GGA found no magnetic order in half, and typically differed by a factor of two in the rest; none of those tests used our PAW files with 4f in the core."}, "notes": ["The remaining notes are on the crystal's structure and ground state.", "Nd is calculated as trivalent, with its 4f electrons held in the core, so their moment and levels are left out. Its PAW file is pslibrary's, regenerated with an added f projector that was set by agreement with VASP.", "r²SCAN can give a metal moments that are too large, or that the real one lacks, and can choose the wrong order."], "caution": "The crystal's structure or ground state is in some doubt; see the notes after the results.", "structure": {"cell": {"a": 9.569, "c": 3.844}, "sites": [["Nd", "1a", 0, 0, 0], ["Nd", "1d", "1/3", "2/3", 0.5], ["Mn", "3j", 0.4481, 0.2095, 0], ["Cu", "3j", 0.0934, 0.7171, 0], ["Cu", "3k", 0.0405, 0.2833, 0.5], ["Cu", "3k", 0.5049, 0.4522, 0.5], ["P", "1f", "2/3", "1/3", 0.5], ["P", "3j", 0.0776, 0.4519, 0], ["P", "3k", 0.2509, 0.2138, 0.5]], "relaxed_in": "r²SCAN", "starting_structure": "a measured one from the Crystallography Open Database"}, "values": {"log_moment_slope_with_log_volume": 0.43, "hydrostatic_bulk_modulus_GPa": 116}, "ground_state": {"method": "r²SCAN", "program": "our DFT code", "energy_above_hull_meV_per_atom": 0, "magnetic_order_without_4f_moments": "ferrimagnetic", "kind_of_order_is_decided_in_this_method": false}, "notes_on_the_results": {"notes": ["With 2% less and more volume (steps of 0.02 in ln V), and the shape and atoms relaxed, in the same magnetic order, the pressure changes by +2.41 and −2.21 GPa, which is a bulk modulus of 116 GPa. Each 1% of volume changes a by 0.34% and c by 0.32%.", "The integral of the spin density's size, which is 0.66 μB per atom, changes by −0.89% when squeezed and by +0.82% when stretched, so d ln m/d ln V is 0.43. The net moment changes by −0.033 and +0.030 μB per formula unit.", "The remaining notes are on the crystal's structure and ground state.", "The magnetic order is undecided, since the lowest states are too close to rank with confidence.", "A non-collinear magnetic order, of which none was calculated, is likely to be lower.", "In its magnetic order, a distortion shifts atoms by up to 0.03 Å, which is averaged out in the structure that is given."]}, "run_times": {"this_property": ["Our DFT code, r²SCAN relaxation in a fixed cell, 7 runs (21 atoms, 294 k-points, spin-polarised): from 93 s (2 steps) to 7.4 min (4 steps) on 16 vCPUs, summing to 23 min."]}}